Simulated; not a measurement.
{"material": "amorphous C₆₂H₃₈ at 2.110 g/cm³", "family": "covalent amorphous films", "design": {"base": "C", "second": "H", "second_percent": 38, "third": null, "third_percent": 0, "fourth": null, "fourth_percent": 0, "packing": 82}, "nominal_atomic_percent": {"C": 62.0, "H": 38.0}, "method": "One cell of this glass, which learned potentials quenched from the melt and DFT then relaxed. One cell's values scatter about the glass's. Springs hindered gas molecules from forming while it was hot, and where there is Si they also hinder any O from bonding to C or H. The density is an input. So fast a quench leaves far more dangling bonds than a real film has, and the composition may really crystallise or unmix. VASP then calculated the cells in r²SCAN+rVV10 at one k-point, without spin. A cell counts as relaxed if no force is over 0.15 eV/Å. A learned potential proposes how the ions follow a strain or a field, and directions in which it slides are pinned. That can leave one cell's modulus a fifth too high. The moduli are Voigt's averages, an upper bound. Neighbours are counted within 0.4 Å of the sum of their covalent radii but not across four-membered rings, and their means are over the atoms other than hydrogen. The mean bond length averages each kind of bond's median, and leaves out bonds to hydrogen. The formation energy is from the elements' crystals and molecules, whose runs had their own cutoff and k-meshes, with no correction. The electrons' responses are plain r²SCAN's. The spectrum is of independent electrons on a finer mesh, with the empty bands raised by HSE06's shift. The index is at 633 nm, from ε∞ in a finite field, with that spectrum's dispersion. A defect's absorption can pull a cell's index below √ε∞.", "check_against_measurements": {"summary": "Against measurements on deposited films, at their measured densities, this method's mean error, and its root-mean-square error in a change, were: Young's modulus 15% high and 31% (9 cases, and 4 with no value); index 31% high and 76% (10 cases, and 7 with no value); dielectric constant κ 4% low and 23% (13 cases, and 1 with no value). Over amorphous materials of all sorts, they were 1% high and 2% for 50 bond lengths, and 1% high and 13% for 53 coordination numbers. The index did no better than predicting no change. No formation energy or thermal conductivity was compared.", "properties": {"Young's modulus": {"bar": "missed, with an error in a change of 31%, against a bar of 22% and 143% for predicting no change", "least_change_taken_as_resolved": "37%"}, "dielectric constant κ": {"bar": "missed, with an error in a change of 23%, against a bar of 15% and 40% for predicting no change", "least_change_taken_as_resolved": "27%"}, "mean bond length": {"bar": "missed, with an error in a change of 2.7% among films, against a bar of 2% and 22% for predicting no change", "least_change_taken_as_resolved": "4%"}, "mean coordination number": {"bar": "missed, with an error in a change of 13% (15% among films), against a bar of 10% and 69% for predicting no change", "least_change_taken_as_resolved": "17%"}}, "failed": {"refractive index": "an error in a change of 76%, against a bar of 3.5% and 18% for predicting no change"}}, "atoms_in_the_cell": {"C": 84, "H": 52}, "density_g_per_cm3": 2.11, "youngs_modulus_gpa": 185.736, "mean_coordination": 3.429, "mean_bond_length_angstrom": 1.468, "formation_energy_ev_per_atom": 0.187, "pressure_gpa": 13.075, "bulk_modulus_gpa": 145.823, "shear_modulus_gpa": 72.119, "hse06_gap_between_levels_at_gamma_ev": 0.707, "failures": ["It gave no response to a field. Its gap in r²SCAN is under 0.25 eV, which is too narrow for a finite field."], "structure_from_the_learned_potential": {"cubic_cell_side_angstrom": 9.418, "positions_angstrom": {"C": [[4.587, 3.041, 4.004], [6.857, 6.232, 9.221], [0.957, 3.548, 9.294], [2.724, 4.033, 2.638], [7.1, 0.037, 2.906], [5.038, 5.121, 0.877], [8.982, 6.535, 3.668], [5.21, 4.128, 6.613], [3.716, 6.298, 5.352], [7.872, 0.184, 4.065], [1.552, 1.784, 5.324], [5.8, 6.395, 0.819], [8.978, 2.366, 7.64], [0.764, 5.394, 1.765], [0.141, 1.397, 5.306], [5.409, 4.755, 7.887], [2.766, 0.606, 0.185], [7.662, 5.302, 7.168], [2.186, 4.024, 0.273], [8.064, 6.876, 9.394], [5.143, 4.403, 2.117], [1.815, 5.999, 7.443], [2.976, 8.61, 4.765], [3.838, 8.011, 1.379], [7.625, 8.66, 5.088], [4.095, 3.879, 2.849], [5.01, 0.836, 1.162], [3.102, 3.364, 7.546], [1.795, 3.259, 3.356], [5.704, 7.854, 3.887], [2.295, 2.602, 4.566], [6.316, 0.903, 7.174], [3.195, 7.95, 7.162], [6.556, 7.817, 4.99], [2.193, 4.843, 1.526], [0.111, 9.215, 8.313], [7.511, 4.466, 6.052], [8.291, 7.766, 1.091], [3.945, 3.471, 6.382], [7.813, 5.738, 3.36], [5.077, 8.815, 1.632], [7.82, 4.63, 2.633], [6.481, 3.886, 2.774], [0.485, 3.161, 2.873], [2.305, 9.364, 2.52], [1.407, 7.852, 0.596], [8.897, 5.92, 7.429], [1.735, 7.502, 7.417], [2.352, 8.331, 3.578], [1.877, 6.957, 3.404], [0.775, 7.88, 8.586], [9.084, 3.735, 0.583], [8.701, 2.343, 6.186], [5.94, 8.678, 2.828], [8.423, 1.654, 1.758], [0.819, 2.896, 8.085], [0.288, 7.816, 1.636], [3.337, 7.66, 5.713], [4.535, 4.646, 9.036], [5.006, 7.692, 0.55], [9.06, 2.007, 2.959], [8.288, 2.477, 0.543], [0.62, 6.655, 2.606], [0.635, 5.45, 6.785], [6.241, 4.103, 5.62], [0.565, 4.518, 5.835], [5.361, 0.73, 6.089], [3.588, 3.062, 5.097], [2.137, 1.378, 6.589], [9.236, 4.221, 2.015], [8.35, 1.744, 8.688], [9.056, 6.846, 8.45], [2.566, 8.807, 1.087], [7.063, 9.358, 7.688], [3.304, 3.977, 8.81], [8.728, 3.8, 5.536], [4.189, 1.014, 9.359], [7.637, 9.087, 0.588], [6.044, 3.399, 4.271], [1.981, 2.564, 7.426], [7.662, 0.543, 1.742], [8.108, 0.253, 8.695], [8.872, 1.175, 4.046], [6.609, 5.481, 8.073]], "H": [[1.18, 7.794, 6.517], [0.471, 5.724, 0.777], [2.333, 0.411, 8.646], [8.525, 4.497, 0.038], [8.736, 7.539, 3.964], [7.233, 2.823, 0.579], [3.089, 0.67, 2.741], [1.711, 6.548, 4.394], [0.133, 9.363, 7.248], [9.41, 6.095, 4.57], [2.75, 5.603, 7.119], [1.463, 4.236, 5.327], [1.634, 0.524, 6.988], [8.648, 3.62, 4.471], [6.561, 2.902, 2.308], [5.997, 1.25, 0.99], [2.685, 6.328, 3.039], [2.942, 5.547, 5.488], [4.587, 2.001, 3.639], [1.9, 6.892, 0.604], [4.619, 0.428, 8.556], [4.59, 1.464, 6.166], [5.822, 0.884, 5.116], [6.896, 5.947, 3.882], [2.882, 5.665, 1.339], [0.126, 0.432, 5.794], [7.692, 1.992, 6.045], [3.183, 1.156, 6.531], [3.686, 7.239, 2.109], [6.608, 2.47, 4.366], [4.96, 9.148, 6.062], [4.887, 7.185, 3.799], [7.674, 7.486, 1.932], [6.395, 7.077, 5.762], [4.246, 2.045, 9.039], [5.052, 8.045, 8.952], [8.312, 8.522, 5.903], [6.261, 6.509, 1.79], [0.289, 8.719, 2.23], [3.854, 7.313, 7.752], [6.425, 1.911, 7.56], [3.183, 0.225, 4.959], [0.737, 0.553, 8.75], [4.598, 1.45, 1.961], [2.205, 1.442, 0.612], [4.527, 5.989, 6.003], [6.636, 8.774, 0.386], [6.901, 8.319, 7.442], [4.013, 6.118, 4.33], [1.392, 0.543, 2.536], [1.739, 5.706, 8.484], [3.397, 8.977, 7.406]]}}, "structure_relaxed_by_dft": {"cubic_cell_side_angstrom": 9.418, "positions_angstrom": {"C": [[4.581, 3.05, 4.015], [6.869, 6.246, 9.226], [0.944, 3.583, 9.299], [2.721, 4.076, 2.683], [7.098, 0.049, 2.914], [5.035, 5.116, 0.889], [8.964, 6.583, 3.674], [5.199, 4.135, 6.631], [3.726, 6.256, 5.311], [7.86, 0.189, 4.075], [1.559, 1.763, 5.337], [5.82, 6.385, 0.829], [8.953, 2.396, 7.64], [0.759, 5.408, 1.775], [0.145, 1.379, 5.316], [5.396, 4.774, 7.901], [2.776, 0.587, 0.155], [7.653, 5.312, 7.173], [2.185, 4.022, 0.301], [8.071, 6.885, 9.392], [5.133, 4.419, 2.132], [1.812, 6.02, 7.405], [3.023, 8.605, 4.746], [3.841, 8.014, 1.389], [7.604, 8.666, 5.101], [4.087, 3.881, 2.862], [5.018, 0.835, 1.144], [3.1, 3.334, 7.577], [1.786, 3.275, 3.382], [5.694, 7.86, 3.878], [2.297, 2.599, 4.584], [6.316, 0.888, 7.171], [3.217, 7.928, 7.157], [6.539, 7.814, 4.996], [2.187, 4.85, 1.542], [0.114, 9.232, 8.328], [7.504, 4.466, 6.049], [8.294, 7.776, 1.097], [3.948, 3.446, 6.42], [7.81, 5.755, 3.391], [5.083, 8.809, 1.622], [7.83, 4.65, 2.656], [6.491, 3.901, 2.789], [0.484, 3.183, 2.893], [2.302, 9.389, 2.506], [1.411, 7.848, 0.594], [8.885, 5.946, 7.414], [1.745, 7.529, 7.4], [2.36, 8.353, 3.583], [1.868, 6.967, 3.422], [0.783, 7.888, 8.585], [9.066, 3.75, 0.59], [8.704, 2.338, 6.174], [5.939, 8.674, 2.825], [8.434, 1.66, 1.779], [0.798, 2.925, 8.095], [0.292, 7.823, 1.639], [3.369, 7.624, 5.695], [4.521, 4.644, 9.049], [5.007, 7.67, 0.554], [9.056, 2.022, 2.985], [8.315, 2.465, 0.546], [0.617, 6.67, 2.622], [0.625, 5.475, 6.754], [6.239, 4.101, 5.626], [0.56, 4.521, 5.834], [5.36, 0.713, 6.083], [3.585, 3.062, 5.114], [2.137, 1.353, 6.602], [9.222, 4.239, 2.021], [8.353, 1.744, 8.685], [9.065, 6.856, 8.444], [2.569, 8.81, 1.087], [7.057, 9.342, 7.697], [3.296, 3.966, 8.838], [8.724, 3.798, 5.532], [4.203, 0.986, 9.334], [7.633, 9.097, 0.6], [6.043, 3.396, 4.279], [1.966, 2.545, 7.444], [7.666, 0.552, 1.754], [8.091, 0.256, 8.701], [8.887, 1.165, 4.054], [6.604, 5.496, 8.076]], "H": [[1.193, 7.853, 6.504], [0.464, 5.733, 0.784], [2.364, 0.348, 8.613], [8.474, 4.487, 0.04], [8.69, 7.598, 3.912], [7.245, 2.784, 0.531], [3.083, 0.703, 2.709], [1.694, 6.582, 4.42], [0.126, 9.396, 7.263], [9.381, 6.199, 4.607], [2.738, 5.621, 7.053], [1.475, 4.19, 5.398], [1.646, 0.486, 6.99], [8.63, 3.621, 4.47], [6.571, 2.924, 2.298], [6.004, 1.251, 0.957], [2.675, 6.324, 3.068], [2.947, 5.488, 5.381], [4.581, 2.002, 3.662], [1.897, 6.88, 0.599], [4.639, 0.377, 8.546], [4.588, 1.452, 6.169], [5.822, 0.888, 5.11], [6.893, 5.97, 3.916], [2.905, 5.656, 1.344], [0.115, 0.413, 5.812], [7.689, 1.983, 6.023], [3.186, 1.143, 6.552], [3.686, 7.246, 2.127], [6.606, 2.46, 4.365], [4.957, 9.132, 6.056], [4.87, 7.194, 3.787], [7.666, 7.476, 1.925], [6.36, 7.079, 5.773], [4.272, 2.008, 8.984], [5.047, 8.001, 8.943], [8.28, 8.553, 5.931], [6.27, 6.507, 1.809], [0.299, 8.734, 2.228], [3.855, 7.282, 7.76], [6.448, 1.904, 7.54], [3.306, 0.214, 4.922], [0.742, 0.567, 8.776], [4.603, 1.456, 1.942], [2.212, 1.439, 0.554], [4.52, 5.914, 5.972], [6.635, 8.769, 0.409], [6.901, 8.298, 7.454], [4.052, 6.101, 4.29], [1.379, 0.556, 2.514], [1.754, 5.718, 8.447], [3.462, 8.954, 7.381]]}}, "run_times": ["melt and quenches on learned NEPs in LAMMPS, and an anneal on PET-MAD-S 1.6, 6 runs (136 to 137 atoms): 8,337 to 12,046 s each on 4 vCPUs (AMD EPYC).", "r²SCAN+rVV10 relaxation in VASP, 6 runs (136 to 137 atoms): 287 to 2,231 s each on 16 vCPUs (AMD EPYC, Intel Xeon).", "r²SCAN response to a field in VASP, with no result, 3 runs: 66 to 5,298 s each on 16 vCPUs (AMD EPYC).", "r²SCAN+rVV10 elastic constants in VASP, 6 runs (136 to 137 atoms): 606 to 1,582 s each on 16 vCPUs (AMD EPYC).", "HSE06 levels in VASP, 4 runs (136 to 137 atoms): 56 to 141 s each on 16 vCPUs (AMD EPYC, Intel Xeon).", "r²SCAN optical spectrum in VASP, 4 runs (136 to 137 atoms): 307 to 1,002 s each on 16 vCPUs (AMD EPYC).", "r²SCAN response to a field in VASP (137 atoms): 1,262 s on 16 vCPUs (AMD EPYC).", "r²SCAN+rVV10 force constants in VASP (137 atoms): 1,347 s on 16 vCPUs (AMD EPYC)."]}